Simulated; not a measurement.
{"formula": "V2CoRh", "space_group": "P4/mmm", "property": "a calculation that gave no result", "of": {"calculation": "the spins' linear response", "settings": {"transition": "Néel", "functional": "r2SCAN"}}, "method": {"name": "the spins' linear response, for the crystal as relaxed in r²SCAN", "program": "dft"}, "notes": ["The remaining notes are on the crystal's structure and ground state.", "r²SCAN puts the magnetic metals Cr, Fe and Co too low in energy beside many of their compounds, so one that has been made can seem unstable, most of all where that element is among its competing phases.", "r²SCAN can give a metal moments that are too large, or that the real one lacks, and can choose the wrong order."], "structure": {"cell": {"a": 3.774, "c": 3.535}, "sites": [["V", "2e", 0, 0.5, 0.5], ["Co", "1a", 0, 0, 0], ["Rh", "1c", 0.5, 0.5, 0]], "relaxed_in": "r²SCAN", "starting_structure": "a calculated one from the Alexandria database"}, "ground_state": {"method": "r²SCAN", "program": "dft", "energy_above_hull_meV_per_atom": 87, "magnetic_order": "antiferromagnetic"}, "notes_on_the_results": {"notes": ["The calculation in r²SCAN gave no ordering temperature. The response couldn't be completed, as happens where a moment dies on the finer mesh or the state is unstable, so there are no values."]}, "run_times": {"this_calculation": ["r²SCAN single point (8 atoms, 150 k-points, spin-polarised, light settings): 13 s on 4 vCPUs (Intel Xeon).", "r²SCAN single point with exchange couplings, stopped by an error (8 atoms, 1,183 k-points, spin-polarised): 4.1 min on 16 vCPUs (Intel Xeon).", "Together these used 66 vCPU-minutes."]}}